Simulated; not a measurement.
{"formula": "TiPt2Zn", "space_group": "Pmmn", "property": "optical response and colour of a metal", "method": {"name": "r²SCAN", "program": "dft", "known_error": "In our tests on 21 metals, its reflectance near 633 nm missed the measured one by 4 percentage points in the median, but by 19 to 28 in copper, TiN and AuAl₂, and in an earlier test by 38 in VN."}, "notes": ["The spectrum is that of independent particles, without local fields or spin–orbit coupling. The free electrons' damping isn't calculated, but taken as 0.1 eV. The transitions between bands are smeared by 0.1 eV, and their lifetimes, which would smooth peaks and dips, are left out.", "A reflectance is a flat surface's at normal incidence, and the colour is that of its mirror reflection in daylight. They and ε are means over polarisations. The film is free-standing and has that mean ε, and the sunlight is AM1.5G. The sphere is far smaller than the wavelength, and a value for a range is a mean over photon energy. The dip is the lowest clear local minimum from 390 to 750 nm, and its place is only rough.", "The lowest plasmon is taken as the first energy at which ε₁ rises through zero with an ε₂ under 2, or under 5 if that zero is sharp. The strongest peak of energy loss can lie far higher. Over 8 eV ε₁ often grazes zero, so the plasmon can be many eV wide, and another zero could have counted. Its energy hasn't been tested against measurement."], "structure": {"origin_choice": 2, "cell": {"a": 4.541, "b": 5.55, "c": 4.673}, "sites": [["Ti", "2a", 0.25, 0.25, 0.1719], ["Pt", "4e", 0.25, 0.5001, 0.6901], ["Zn", "2b", 0.25, 0.75, 0.1909]], "relaxed_in": "r²SCAN", "starting_structure": "a calculated one from the Alexandria database"}, "values": {"unscreened_plasma_energy_of_free_electrons_eV": 4.21, "least_unscreened_plasma_energy_over_polarisations_eV": 3.16, "polarisation_of_plasmon_and_onset": "along a", "lowest_plasmon_eV": 12.46, "interband_onset_eV": null, "reflectance_percent": {"450 nm": 51, "550 nm": 53, "633 nm": 56, "650 nm": 56}, "permittivity_at_633_nm": {"ε1": 2.4, "ε2": 25}, "dip_in_reflectance": {"wavelength_nm": 390, "reflectance_percent": 50}, "interband_ε2": {"0.5 eV": 30, "0.75 eV": 24, "1 eV": 28, "1.25 eV": 36, "1.5 eV": 31, "2 eV": 25, "3 eV": 18, "5 eV": 9.4}, "colour_CIELAB": {"L*": 78, "a*": 1, "b*": 3, "C*": 3}, "sunlight_absorbed_by_an_opaque_piece_percent": 43, "daylight_through_a_10_nm_film_percent": 20, "width_of_hyperbolic_range_eV": 0.0, "absorption_of_a_small_sphere_in_water_um2_per_um3": {"400 to 700 nm": 12, "700 to 1350 nm": 3.9}, "mean_interband_ε2_from_800_to_2500_nm": 30}, "ground_state": {"method": "r²SCAN", "program": "dft", "energy_above_hull_meV_per_atom": 0, "magnetic_order": "none"}, "notes_on_the_results": {"notes": ["The free electrons' plasma energy is 4.21 eV (5.1 along a, 3.2 along b and 4.1 along c). The plasmon is given for light polarised along a, where the crystal conducts best. That polarisation's ε₁ first rises through zero at 0.81 eV, but with an ε₂ of 26 that is too damped to count as a plasmon. The lowest zero that is sharp, or has little loss, is the plasmon at 12.46 eV.", "Up to 8 eV, the mean ε₂ of the transitions between bands has a local peak of 36 at 1.2 eV. For light polarised along a, the ε₂ of the transitions between bands is already over 1 at 0.3 eV, the lowest energy that is looked at, so no onset is given. A clear window, in which it stays under 1 just above the plasmon, is looked for only where the plasmon lies under 5 eV.", "At 633 nm, by axis, ε is 5.9 + 20i along a, −1.5 + 26i along b and 2.8 + 30i along c. Depending on the polarisation, it reflects 50% along a, 59% along b and 59% along c, a contrast of 9 points.", "The absorption of a small sphere of it in water has no strong, clear peak between 0.5 and 5 eV, but rises to 57 μm² per μm³ by 5 eV. The sphere's plasmon needs ε₁ near −3.5 and a small ε₂.", "From 3.37 eV to 4.26 eV, ε₁ is negative for one polarisation and positive for another, and that is the widest of several such stretches. But to count as hyperbolic it has to be larger in size than ε₂ in both, and no such range is 0.05 eV wide. Within that stretch it comes nearest at 3.48 eV, where ε is 0.64 + 21i along a, −2.8 + 20i along b and 2.0 + 15i along c."]}, "run_times": {"this_property": ["r²SCAN single point with independent-particle optics (8 atoms, 490 k-points, 245-point k-mesh for the optics, 129 bands, k·p interpolation between the k-points): 1.8 min on 4 vCPUs (AMD EPYC)."]}}